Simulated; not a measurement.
{"formula": "TiCu4Zn", "space_group": "F-43m", "property": "Bader charges", "method": {"name": "r²SCAN, with Bader's analysis of the density", "program": "our DFT code", "known_error": "In our tests on over 100 crystals, our DFT code's and VASP's mean charges of an element differed by 0.01 e in the median, and by about 0.3 e at most, in perchlorates, where our DFT code's match a calculation with all the electrons."}, "notes": ["A Bader charge is not an oxidation state: in a salt it's usually smaller, and in an alloy it also counts how the atoms share the space.", "Our own script averages the atoms' charges, and gives any maximum of the density on a bond between two like atoms of a non-metal or metalloid to those atoms.", "Electrons between the atoms, as in an electride, count as an atom's unless the density has a maximum there."], "structure": {"cell": {"a": 6.746}, "sites": [["Ti", "4a", 0, 0, 0], ["Cu", "16e", 0.6249, 0.6249, 0.6249], ["Zn", "4c", 0.25, 0.25, 0.25]], "relaxed_in": "r²SCAN", "starting_structure": "a calculated one from the Alexandria database"}, "values": {"mean_charges_e": {"Ti": 1.43, "Cu": -0.37, "Zn": 0.03}, "mean_basin_volumes_Å3": {"Ti": 10.9, "Cu": 12.9, "Zn": 14.2}}, "ground_state": {"method": "r²SCAN", "program": "our DFT code", "energy_above_hull_meV_per_atom": 58, "magnetic_order": "none"}, "run_times": {"this_property": ["Our DFT code, r²SCAN single point with Bader charges (6 atoms, 11×11×11 k-mesh): 10 s on 4 vCPUs (AMD EPYC)."]}}